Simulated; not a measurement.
{"formula": "Sr2ZrVO6", "space_group": "P-1", "property": "effective masses", "method": {"name": "r²SCAN+U without spin–orbit coupling or phonons, as the bare bands' conductivity masses, averaged over each edge's carriers at 300 K", "program": "The DFT code and BoltzTraP2 26.3.1"}, "notes": ["A carrier's mass is the harmonic mean over directions.", "The distance to the next band is the least at one k-point, among the states within 0.1 eV of the edge.", "The moments are held in their order, which a real crystal may have lost at 300 K. Another order, even of nearly the same energy, can halve or double a heavy mass.", "Values are capped at 50 mₑ. A heavier mass is only rough, and the interpolation's noise can make it far too light.", "These masses can depend strongly on the U, and with the same U two codes differed by a quarter in one of our tests. Real carriers in such a crystal may hop as small polarons, which are left out.", "The remaining notes are on the crystal's structure and ground state.", "r²SCAN+U can choose the wrong magnetic order, or give one to a crystal that really has none.", "A U can give moments to a compound with one d electron that really has none, as it does the metal SrVO₃, and VO₂, whose ions really pair."], "caution": "Some of these results are doubtful; see the notes after them.", "values": {"electron_mass_mₑ": 1.9, "electron_masses_by_direction_mₑ": {"along a": 0.7, "at 14° from [11−1]": 8.0, "at 26° from the normal to the ac plane": "over 50"}, "electron_density_of_states_mass_mₑ": 3.7, "effective_density_of_conduction_states_at_300_K_per_cm3": 1.8e+20, "distance_to_the_next_conduction_band_of_its_spin_eV": 0.03, "hole_mass_mₑ": 23, "hole_masses_by_direction_mₑ": {"at 19° from b": 14, "at 16° from c": 27, "at 15° from the normal to the bc plane": 44}, "hole_density_of_states_mass_mₑ": 16, "effective_density_of_valence_states_at_300_K_per_cm3": 1.6e+21, "distance_to_the_next_valence_band_of_its_spin_eV": 0.0}, "structure": {"cell": {"a": 5.601, "b": 5.662, "c": 18.626, "alpha": 97.78, "beta": 89.97, "gamma": 119.53}, "sites": [["Sr", "2i", 0.0533, 0.1227, 0.1863], ["Sr", "2i", 0.1903, 0.3766, 0.5619], ["Sr", "2i", 0.3185, 0.6278, 0.9376], ["Sr", "2i", 0.4247, 0.8718, 0.3126], ["Zr", "1a", 0, 0, 0], ["Zr", "1f", 0.5, 0, 0.5], ["Zr", "2i", 0.2574, 0.5037, 0.7491], ["V", "2i", 0.1192, 0.2479, 0.3748], ["V", "2i", 0.3703, 0.7495, 0.1253], ["O", "2i", 0.081, 0.6034, 0.1941], ["O", "2i", 0.0715, 0.1231, 0.6837], ["O", "2i", 0.1271, 0.6598, 0.6765], ["O", "2i", 0.1415, 0.8829, 0.5554], ["O", "2i", 0.1406, 0.8329, 0.0723], ["O", "2i", 0.2033, 0.3804, 0.0656], ["O", "2i", 0.3042, 0.6187, 0.4344], ["O", "2i", 0.3476, 0.1023, 0.9436], ["O", "2i", 0.3554, 0.153, 0.4267], ["O", "2i", 0.3716, 0.3816, 0.3054], ["O", "2i", 0.4112, 0.3361, 0.8217], ["O", "2i", 0.4702, 0.8812, 0.8157]], "relaxed_in": "r²SCAN+U (U = 1 eV on V)", "starting_structure": "a calculated one from the Materials Project"}, "ground_state": {"method": "r²SCAN+U", "program": "dft", "energy_above_hull_meV_per_atom": 20, "magnetic_order": "antiferromagnetic"}, "notes_on_the_results": {"notes": ["Electrons: 0.70 mₑ along a, 7.95 at 14° from [11−1] and over 2300 at 26° from the normal to the ac plane, with a harmonic mean of 1.93. Their density-of-states mass, with all bands and valleys, is 3.70 mₑ. At the edge's own wavevector, the next band of its spin lies 0.04 eV higher. Among the states within 0.1 eV of the edge, that vertical distance falls to about 0.03 eV.", "The gap of these bands, 1.02 eV, is well under HSE06's, 2.55, but HSE06 can overstate the gaps of such compounds, so either may be the nearer.", "The magnetic cell is twice as large as the crystal's primitive cell. That folds the bands, so the next band can be the same one, brought from another wavevector."], "on_the_method": {"known_error": "We have no test on magnets or on bands as narrow as its holes', whose masses depend strongly on the functional and the U, and whose real carriers often hop as small polarons."}}, "run_times": {"this_property": ["r²SCAN+U single point with band energies, 10 runs (80 atoms, 42 k-points, spin-polarised): from 78 s (bands at 1 k-point) to 20 min (bands at 160 k-points) on 16 vCPUs, summing to 77 min.", "BoltzTraP2, band interpolation and Boltzmann transport (80 atoms, 24 bands, 504 irreducible k-points): 6 s on 4 vCPUs (Intel Xeon).", "Together these used 20 vCPU-hours."]}}